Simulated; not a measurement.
{"formula": "BaAuScTe2Se", "space_group": "Cmcm", "property": "refractive index and optical absorption", "method": {"name": "r²SCAN+rVV10 by independent particles, moved to HSE06's gap, without excitons, local fields, phonons or spin–orbit coupling", "program": "dft", "known_error": "In our tests on 54 crystals with direct gaps over 1.2 eV, it missed the refractive index measured below the gap by 3% on average, while Abbe numbers were about a quarter too high, and absorption near the edge was often only half the measured."}, "notes": ["If p, d or f levels of Au and Te form a band edge, spin–orbit coupling mixes them, which can brighten a weak or forbidden transition, though not one that parity forbids, and can shrink the spread between polarisations.", "The onsets share the error of HSE06's gap. In our tests on 150 semiconductors to which it gave 1 to 4 eV, HSE06 missed the measured gap by 0.3 eV on average, and was up to about 1 eV too narrow in ionic ones.", "The remaining notes are on the crystal's structure and ground state.", "Without spin–orbit coupling, a narrow gap in r²SCAN+rVV10 of a compound of Sb, Te, Hg or Tl can be too wide as well as too narrow.", "With spin–orbit coupling a gap in r²SCAN+rVV10 is usually too narrow, so it needn't be nearer the real one than the gap without."], "caution": "Some of these results are doubtful; see the notes after them.", "structure": {"cell": {"a": 4.304, "b": 14.514, "c": 10.797}, "sites": [["Ba", "4c", 0, 0.2558, 0.25], ["Au", "4c", 0, 0.5339, 0.25], ["Sc", "4a", 0, 0, 0], ["Te", "8f", 0, 0.3625, 0.5425], ["Se", "4c", 0, 0.9284, 0.25]], "relaxed_in": "r²SCAN+rVV10", "starting_structure": "a calculated one from the Open Quantum Materials Database"}, "values": {"refractive_index_at_long_wavelengths": 3.06, "electronic_permittivity": 9.35, "refractive_index_at_589_nm": 3.6, "refractive_index_at_589_nm_by_polarisation": {"along a": 3.57, "along b": 3.47, "along c": 3.77}, "birefringence_at_long_wavelengths": 0.137, "birefringence_at_589_nm": 0.302, "abbe_number": null, "onset_of_direct_absorption_at_1_per_μm_eV": 1.42, "onset_above_band_gap_eV": 0.38, "onset_of_direct_absorption_at_10_per_μm_eV": 2.36, "direct_absorption_at_589_nm_per_μm": 4.6, "efficiency_of_an_ideal_solar_cell_0.5_μm_thick_by_direct_absorption_percent": 21.5}, "ground_state": {"method": "r²SCAN+rVV10", "program": "dft", "energy_above_hull_meV_per_atom": 84, "magnetic_order": "none"}, "notes_on_the_results": {"notes": ["Every transition is moved up by 0.52 eV, which makes the least direct gap 1.30 eV, as in HSE06. The band gap in HSE06 is 1.04 eV, and without phonons nothing is absorbed between the two.", "The transition across r²SCAN+rVV10's least direct gap, at Γ, is weak: its Kane energy 2|p|²/m is 0.22 eV, as a mean over polarisations (0.66 along a, 0.00 along b and 0.00 along c). The first transition at that point whose mean Kane energy is 1 eV or more lies 1.02 eV higher.", "Some polarisation reaches 1 per μm at 1.33 eV, and at 1.72 eV all of them do, a spread of 0.39 eV. By axis, it is first reached at 1.33 eV along a, 1.67 eV along b and 1.72 eV along c.", "Up to 8 eV, the mean ε₂, smoothed by 0.1 eV, has peaks of 12 at 3.1 eV, 11 at 3.7 eV and 10 at 4.5 eV.", "Light of 589 nm lies above the direct gap, so the index there is the real part of a complex one, which we haven't tested and which can change fast with the wavelength. The mean index rises by 0.5892 from 656 to 486 nm, for an Abbe number of 4.4, which doesn't count, since the crystal absorbs at or near those wavelengths.", "Sunlight (AM1.5G) offers 46.3 mA/cm² above the band gap of 1.04 eV, of which a film 500 nm thick on a mirror, with no reflection at its front, absorbs 31.7 by direct transitions. With only the radiative loss of a perfect absorber with that gap, a film's efficiency would be 21.5%.", "Spin–orbit coupling, which is left out, narrows the least direct gap by 0.14 eV, and may move the onsets by as much."]}, "run_times": {"this_property": ["HSE06 single point with band energies (12 atoms, 81 k-points, bands at 3 k-points): 44 s on 16 vCPUs (AMD EPYC).", "r²SCAN+rVV10 single point with independent-particle optics (12 atoms, 120 k-points, 60-point k-mesh for the optics, 169 bands, k·p interpolation between the k-points): 98 s on 4 vCPUs (AMD EPYC).", "r²SCAN+rVV10 single point with independent-particle optics (12 atoms, 120 k-points, 1 k-point for the optics, 39 empty bands): 53 s on 4 vCPUs (AMD EPYC).", "Together these used 22 vCPU-minutes."]}}